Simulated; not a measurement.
{"formula": "Hg2MoO3(SeO3)", "space_group": "Pbcm", "property": "spin–orbit splittings at the band edges", "method": {"name": "r²SCAN with spin–orbit coupling", "program": "dft", "known_error": "In our tests on 11 semiconductors with no atom heavier than tellurium, r²SCAN's split-off energies were typically 5% under the measured ones (in Carrier and Wei, arXiv:cond-mat/0403409), while its gaps are usually too narrow, and its spin splittings have had only one test against measurement (Sakano et al., arXiv:1205.3005)."}, "notes": ["The bands, and so the gap, were made self-consistent with spin–orbit coupling, with no atom moved.", "The crystal has an inversion, which with time reversal keeps every level twofold, so no band's spins are split.", "Coordinates of k are in the reciprocal axes of the conventional cell.", "The remaining notes are on the crystal's structure and ground state.", "The gap in r²SCAN is typically 20 to 30% too narrow, by our tests."], "structure": {"cell": {"a": 6.549, "b": 13.422, "c": 7.183}, "sites": [["Hg", "4d", 0.0434, 0.0193, 0.25], ["Hg", "4d", 0.4197, 0.0699, 0.25], ["Mo", "4c", 0.769, 0.25, 0], ["Se", "4d", 0.3464, 0.3495, 0.25], ["O", "4d", 0.2786, 0.4743, 0.25], ["O", "4d", 0.2999, 0.7039, 0.25], ["O", "8e", 0.0658, 0.6545, 0.5524], ["O", "8e", 0.4912, 0.6474, 0.5649]], "relaxed_in": "r²SCAN", "starting_structure": "a calculated one from the Materials Cloud three-dimensional crystals database, as copied in the data set Massive Atomic Diversity"}, "values": {"r²SCAN_gap_without_the_coupling_eV": 2.36, "r²SCAN_gap_with_the_coupling_eV": 2.35, "valence_top_at": "near k = (0.42, 0, 0.5)", "conduction_bottom_at": "zone-boundary point k = (0.5, 0, 0)", "valence_spin_splitting_meV": 0, "valence_spin_splitting_coefficient_α_eV_Å": 0, "conduction_spin_splitting_meV": 0, "conduction_spin_splitting_coefficient_α_eV_Å": 0}, "ground_state": {"method": "r²SCAN", "program": "dft", "energy_above_hull_meV_per_atom": 0, "magnetic_order": "none"}, "notes_on_the_results": {"notes": ["Without the coupling, neither edge is a threefold level that lies clear of the other bands, so no split-off energy is given."]}, "run_times": {"this_property": ["r²SCAN+SOC single point with band energies (40 atoms, 18 k-points, with a search for the band edges over many further k-points): 74 s on 16 vCPUs (Intel Xeon)."]}}